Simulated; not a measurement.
{"formula": "C4H24Cl7LuN4", "space_group": "Pba2", "property": "relaxed structure and formation energy", "method": {"name": "r²SCAN+rVV10", "program": "dft", "known_error": "On molecular and organic crystals with hydrogen in our tests, none with a Hubbard U, it put 14 formation energies 0.1 eV per atom below their measured enthalpies, and made volumes 5% too small, on average. Its competing phases and elements may have used any of our builds. Put on one zero, their energies agreed within 0.13 meV per atom in nine of ten, but about one magnetic run in fifty ended in another state."}, "notes": ["The hull is built from a list of measured and predicted phases of these elements, in the same method. Most of those were relaxed by a learned potential and then loosely by DFT, which in a few left the potential's cell as it was.", "The formation energy leaves out zero-point energy, which matters with so much hydrogen, and in our tests those of compounds rich in N–H bonds lay 0.06 to 0.19 eV per atom below their measured enthalpies.", "The cohesive energy is relative to free atoms, and not to free molecules.", "An organic compound can lie far above the hull and still keep, since its bonds change only over high barriers.", "The groups are judged by their atoms' distances, and leave out bonds to metals.", "A label such as N1 counts that element's sites, in the structure's order.", "In a crystal of molecules, the gap in r²SCAN+rVV10 was typically 35 to 45% narrower than by G₀W₀ in our tests."], "values": {"formation_energy_eV_per_atom": -0.707, "energy_above_hull_meV_per_atom": 43, "cohesive_energy_eV_per_atom": 3.7, "band_gap_eV": 6.1, "gap_is_direct": true, "least_direct_gap_eV": 6.1, "density_g_per_cm3": 1.98, "volume_Å3_per_atom": 11.54, "magnetic_order": "none", "covalent_groups_of_non_metals_per_formula_unit": {"CH6N": 4}, "dimensions_of_bonding": 0, "is_polar": true, "nearest_neighbours_Å": {"N–H": 1.02, "H–C": 1.08, "H–Cl": 2.14, "Lu–Cl": 2.54}, "neighbours": {"N1 and N2": "3 H at 1.02 to 1.04 Å and 1 C at 1.48 to 1.49 Å", "H1, H4, H5, H6, H11 and H12": "1 C at 1.08 to 1.09 Å", "H2, H8 and H9": "1 N at 1.03 Å, facing 1 Cl at 2.30 to 2.33 Å (N–H···Cl 158 to 164°)", "H3 and H10": "1 N at 1.04 Å, facing 1 Cl at 2.14 to 2.20 Å (N–H···Cl 164 to 167°)", "H7": "1 N at 1.02 Å, facing 1 Cl at 2.57 Å (N–H···Cl 138°)", "Lu": "6 Cl (2 at 2.54, 2 at 2.58 and 2 at 2.63 Å) [LuCl₆ octahedron, angles 83 to 96°]", "C1 and C2": "3 H at 1.08 to 1.09 Å and 1 N at 1.48 to 1.49 Å", "Cl1": "4 H (2 at 2.14 and 2 at 2.20 Å)", "Cl2": "2 H at 2.32 and 2.33 Å (bonded to other atoms) and 1 Lu at 2.63 Å", "Cl3": "1 H at 2.30 Å (bonded to another atom) and 1 Lu at 2.54 Å", "Cl4": "1 Lu at 2.58 Å"}, "lowest_mixture_of_other_formulas": [{"formula": "NH4Cl", "space_group": "P-43m", "share_of_atoms": 0.6, "formation_energy_eV_per_atom": -0.706, "structure_is_from": "the Materials Project"}, {"formula": "CH4", "space_group": "I-43m", "share_of_atoms": 0.25, "formation_energy_eV_per_atom": -0.258, "structure_is_from": "the Materials Project"}, {"formula": "LuCl3", "space_group": "R-3", "share_of_atoms": 0.1, "formation_energy_eV_per_atom": -2.621, "structure_is_by_analogy": true}, {"formula": "C", "share_of_atoms": 0.05}], "energy_above_that_mixture_meV_per_atom": 43}, "structure": {"cell": {"a": 9.9, "b": 12.447, "c": 7.491}, "sites": [["N", "4c", 0.1026, 0.3409, 0], ["N", "4c", 0.1983, 0.0673, 0.3826], ["H", "4c", 0.0347, 0.6368, 0.7899], ["H", "4c", 0.0616, 0.2685, 0.0385], ["H", "4c", 0.0627, 0.3993, 0.0834], ["H", "4c", 0.1186, 0.2972, 0.7311], ["H", "4c", 0.1196, 0.4381, 0.772], ["H", "4c", 0.1231, 0.2213, 0.4399], ["H", "4c", 0.1443, 0.0632, 0.2663], ["H", "4c", 0.1475, 0.0231, 0.4776], ["H", "4c", 0.2049, 0.3381, 0.0239], ["H", "4c", 0.2092, 0.5309, 0.3595], ["H", "4c", 0.2125, 0.718, 0.3401], ["H", "4c", 0.2336, 0.6818, 0.568], ["Lu", "2a", 0, 0, 0.8939], ["C", "4c", 0.074, 0.3618, 0.8083], ["C", "4c", 0.2202, 0.1805, 0.4364], ["Cl", "2b", 0, 0.5, 0.3097], ["Cl", "4c", 0.0807, 0.8651, 0.1426], ["Cl", "4c", 0.0905, 0.8775, 0.6511], ["Cl", "4c", 0.228, 0.0971, 0.9332]], "relaxed_in": "r²SCAN+rVV10", "before_relaxation": {"source": "a calculated one from the Materials Project", "space_group": "P2", "cell": {"a": 9.924, "b": 7.727, "c": 13.22, "beta": 90.87}, "sites": [["N", "2e", 0.0759, 0, 0.6541], ["N", "2e", 0.2038, 0.6162, 0.9291], ["N", "2e", 0.2927, 0.627, 0.4286], ["N", "2e", 0.411, 0.0114, 0.1572], ["H", "2e", 0.0033, 0.2435, 0.3873], ["H", "2e", 0.0089, 0.9558, 0.3098], ["H", "2e", 0.0735, 0.945, 0.5819], ["H", "2e", 0.0749, 0.2329, 0.7355], ["H", "2e", 0.1162, 0.6802, 0.948], ["H", "2e", 0.1514, 0.5612, 0.7767], ["H", "2e", 0.1592, 0.9485, 0.6902], ["H", "2e", 0.1617, 0.63, 0.2998], ["H", "2e", 0.1788, 0.234, 0.6257], ["H", "2e", 0.1935, 0.4897, 0.9532], ["H", "2e", 0.231, 0.7677, 0.8], ["H", "2e", 0.2493, 0.7323, 0.4635], ["H", "2e", 0.2507, 0.519, 0.4612], ["H", "2e", 0.2844, 0.6721, 0.9693], ["H", "2e", 0.3128, 0.9763, 0.1734], ["H", "2e", 0.3149, 0.7519, 0.2896], ["H", "2e", 0.3189, 0.5208, 0.2831], ["H", "2e", 0.3289, 0.5745, 0.8037], ["H", "2e", 0.3419, 0.2465, 0.0914], ["H", "2e", 0.3941, 0.6243, 0.4457], ["H", "2e", 0.4008, 0.2557, 0.2202], ["H", "2e", 0.4389, 0.937, 0.0942], ["H", "2e", 0.4731, 0.9739, 0.2173], ["H", "2e", 0.4792, 0.237, 0.8792], ["Lu", "1a", 0, 0.1159, 0], ["Lu", "1d", 0.5, 0.1255, 0.5], ["C", "2e", 0.0823, 0.1926, 0.6566], ["C", "2e", 0.2303, 0.6298, 0.8193], ["C", "2e", 0.2702, 0.6317, 0.3168], ["C", "2e", 0.4193, 0.2024, 0.1451], ["Cl", "1b", 0, 0.7039, 0.5], ["Cl", "1c", 0.5, 0.7292, 0], ["Cl", "2e", 0.0829, 0.8673, 0.1247], ["Cl", "2e", 0.0875, 0.3558, 0.1172], ["Cl", "2e", 0.2279, 0.1109, 0.908], ["Cl", "2e", 0.2703, 0.0946, 0.4054], ["Cl", "2e", 0.4126, 0.888, 0.6282], ["Cl", "2e", 0.4169, 0.3716, 0.6153]]}}, "notes_on_the_results": {"notes": ["DFT reaches this structure both by itself and after a learned potential has taken the relaxation's first steps. No distortion of lower symmetry was looked for, except any that an order of spins or orbitals brings, so the crystal may be unstable against one.", "The crystal's relaxation began in space group P2 with 80 atoms in the primitive cell, and ended within 0.03 Å of the higher symmetry of space group Pba2.", "The strongest bonds, judged by their lengths, form separate CH₃NH₃ and LuCl₆ groups and single Cl atoms, and the shortest contact between those is H–Cl at 2.14 Å. Between atoms other than H it is N–Cl at 3.15 Å.", "The formation energy is relative to N₂ molecules, H₂ molecules, hcp Lu (ferromagnetic in r²SCAN+rVV10, unlike the real metal; the moments lower that metal by about 25 meV per Lu atom), graphite and Cl₂ molecules.", "No other structure of this formula was found to lie lower.", "No moments survive from a start with parallel spins.", "The band gap is direct, at Γ."]}, "run_times": {"relaxation_and_ground_state": ["The learned potential PET-MAD, first guess at the structure, which DFT may not use (80 atoms): 44 s on 4 vCPUs (Intel Xeon).", "r²SCAN+rVV10 single point, 2 runs (80 atoms, 12 k-points, spin-polarised): 22 to 35 s each on 16 vCPUs.", "r²SCAN+rVV10 relaxation, 5 runs (80 atoms): from 17 s (8 k-points, 2 steps) to 69 s (8 k-points, 11 steps) on 16 vCPUs (Intel Xeon), summing to 3.5 min.", "r²SCAN+rVV10 single point with band energies, 2 runs (80 atoms, 12 k-points): 30 s (bands at 5 k-points) and 80 s (bands at 58 k-points) on 16 vCPUs (Intel Xeon).", "Together these used 1.7 vCPU-hours."]}}